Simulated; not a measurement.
{"formula": "LaPtIn4", "space_group": "Cmcm", "property": "Bader charges", "method": {"name": "r²SCAN, with Bader's analysis of the density", "program": "our DFT code", "known_error": "In our tests on over 100 crystals, our DFT code's and VASP's mean charges of an element differed by 0.01 e in the median, and by about 0.3 e at most, in perchlorates, where our DFT code's match a calculation with all the electrons."}, "notes": ["Sites are numbered by element in the order of the structure's list, and are given only where an element's atoms differ by 0.05 e or more.", "A Bader charge is not an oxidation state: in a salt it's usually smaller, and in an alloy it also counts how the atoms share the space.", "Our own script averages the atoms' charges, and gives any maximum of the density on a bond between two like atoms of a non-metal or metalloid to those atoms.", "Electrons between the atoms, as in an electride, count as an atom's unless the density has a maximum there.", "The values leave out spin–orbit coupling."], "values": {"mean_charges_e": {"La": 1.44, "Pt": -1.49, "In": 0.01}, "charges_of_unlike_sites_e": {"In1": -0.35, "In2": -0.06, "In3": 0.23}, "mean_basin_volumes_Å3": {"La": 24.1, "Pt": 25.3, "In": 23.8}}, "structure": {"cell": {"a": 4.577, "b": 16.975, "c": 7.453}, "sites": [["La", "4c", 0, 0.3781, 0.25], ["Pt", "4c", 0, 0.7253, 0.25], ["In", "4a", 0, 0, 0], ["In", "4c", 0, 0.5679, 0.25], ["In", "8f", 0, 0.1839, 0.0502]], "relaxed_in": "r²SCAN", "starting_structure": "a calculated one from the Alexandria database"}, "ground_state": {"method": "r²SCAN", "program": "our DFT code", "energy_above_hull_meV_per_atom": 0, "magnetic_order": "none"}, "run_times": {"this_property": ["Our DFT code, r²SCAN single point with Bader charges (12 atoms, 360 k-points): 21 s on 16 vCPUs (AMD EPYC)."]}}